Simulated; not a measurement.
{"formula": "La2AuSn2", "space_group": "C2/m", "property": "surface energy and work function", "of": {"face": "(2 0 -1)", "termination": "La, with LaSn at 0.26 Å beneath it as cut"}, "method": {"name": "r²SCAN on a slab", "program": "dft", "known_error": "In our r²SCAN tests on four faces of Fe and Ni, work functions were 0.25 to 1.0 eV too low, and Fe's mean surface energy matched measurement; other magnets' are untested."}, "notes": ["The slab was started in the crystal's magnetic order, and no other was tried at the face.", "The surface stress is rough: in our test on one face of a metal, it went from 0.8 to 1.9 N/m with the mesh and the thickness.", "The cut breaks 14.4 La–La (4.05 to 4.20 Å), 12.3 La–Sn (3.32 to 3.59 Å), 4.1 La–Au (3.39 Å) and 2.1 Sn–Sn (3.01 Å) bonds per nm², for the two new faces together.", "The slab is bare and stoichiometric. A learned potential (PET-OMat) chose its cut and starting positions, from which r²SCAN relaxed it. A reconstruction may have been missed, and no other thickness was tried.", "The values leave out spin–orbit coupling.", "The remaining notes are on the crystal's structure and ground state.", "r²SCAN can give a metal moments that are too large, or that the real one lacks, and can choose the wrong order."], "caution": "The crystal's structure or ground state is in some doubt; see the notes after the results.", "values": {"surface_energy_J_per_m2": 0.61, "work_function_eV": 2.82, "tensile_surface_stress_averaged_over_directions_N_per_m": 0.5, "outer_atoms_move_out_from_slab_middle_A": {"La": -0.29}}, "structure": {"cell": {"a": 11.612, "b": 4.766, "c": 11.561, "beta": 117.91}, "sites": [["La", "4i", 0.0101, 0, 0.3299], ["La", "4i", 0.1858, 0, 0.1079], ["Au", "4i", 0.277, 0, 0.66], ["Sn", "4i", 0.3537, 0, 0.4425], ["Sn", "4i", 0.4756, 0, 0.1169]], "relaxed_in": "r²SCAN", "starting_structure": "a calculated one from the Alexandria database", "slab": {"atoms": 20, "thickness_A": 11.6, "surface_cell": {"a": 4.77, "b": 10.5, "gamma": 76.9}}}, "ground_state": {"method": "r²SCAN", "program": "dft", "energy_above_hull_meV_per_atom": 36, "magnetic_order": "ferromagnetic", "kind_of_order_is_decided_in_this_method": false}, "notes_on_the_results": {"notes": ["The remaining notes are on the crystal's structure and ground state.", "The magnetic order is undecided, since the lowest states are too close to rank with confidence."]}, "run_times": {"this_property": ["The learned potential PET-OMat, first guess at the structure, which DFT may not use (10 atoms): 13 s on 4 vCPUs (AMD EPYC).", "The learned potential PET-OMat, screening and relaxations of candidate slabs, 3 runs (at most 96 atoms): from 29 s (1 face) to 3.3 min (14 faces) on 16 vCPUs (AMD EPYC), summing to 4.5 min.", "r²SCAN relaxation in a fixed cell, 4 runs (spin-polarised, cell with vacuum): from 2.5 min (20 atoms, 64 k-points, 8 steps) to 10 min (50 atoms, 16 k-points, 9 steps) on 16 vCPUs (Intel Xeon), summing to 22 min.", "r²SCAN single point, 7 runs (spin-polarised): from 61 s (20 atoms, 144 k-points, cell with vacuum) to 12 min (50 atoms, 25 k-points, cell with vacuum) on 16 vCPUs, summing to 31 min.", "Together these used 15 vCPU-hours.", "These runs were for 4 cuts of its faces together."]}}